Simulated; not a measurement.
{"formula": "Al2O3", "space_group": "C2/m", "property": "electric field gradients and quadrupole couplings", "method": {"name": "r²SCAN", "program": "dft", "known_error": "In our tests on 74 crystals, 83 quadrupole couplings of various elements lay typically 10% from the measured ones, and within 25% four times in five, though small ones can be far off."}, "notes": ["The gradients are for atoms at rest. Vzz is the tensor's principal value of largest size. A coupling is the size of eQVzz/h, for the isotope's tabulated quadrupole moment Q (Stone, IAEA, INDC(NDS)-0833, 2021). A site's number counts its element's sites in the structure's order.", "The remaining notes are on the crystal's structure and ground state.", "A real form can lie above another if it is made at high pressure or temperature. DFT can also misrank two forms, as r²SCAN puts rutile above anatase, and hcp Co above bcc.", "The gap in r²SCAN is typically 20 to 30% too narrow, by our tests."], "structure": {"cell": {"a": 11.807, "b": 2.909, "c": 5.62, "beta": 104.06}, "sites": [["Al", "4i", 0.0904, 0, 0.2957], ["Al", "4i", 0.342, 0, 0.1828], ["O", "4i", 0.1606, 0, 0.6089], ["O", "4i", 0.1734, 0, 0.067], ["O", "4i", 0.4951, 0, 0.7572]], "relaxed_in": "r²SCAN", "starting_structure": "a measured one from the Crystallography Open Database"}, "values": {"sites": {"Al1": {"Vzz_1e21_V_per_m2": 1.55, "asymmetry": 0.72, "Vzz_axis": "at 57° to its shortest bond (to O)", "isotope": "27Al", "quadrupole_coupling_size_MHz": 5.51, "highest_NQR_line_MHz": 1.53}, "Al2": {"Vzz_1e21_V_per_m2": 0.8, "asymmetry": 0.13, "Vzz_axis": "along c", "isotope": "27Al", "quadrupole_coupling_size_MHz": 2.84, "highest_NQR_line_MHz": 0.849}, "O1": {"Vzz_1e21_V_per_m2": -4.96, "asymmetry": 0.18, "isotope": "17O", "quadrupole_coupling_size_MHz": 3.07, "highest_NQR_line_MHz": 0.916}, "O2": {"Vzz_1e21_V_per_m2": 1.79, "asymmetry": 0.2, "isotope": "17O", "quadrupole_coupling_size_MHz": 1.11, "highest_NQR_line_MHz": 0.329}, "O3": {"Vzz_1e21_V_per_m2": -6.75, "asymmetry": 0.29, "isotope": "17O", "quadrupole_coupling_size_MHz": 4.18, "highest_NQR_line_MHz": 1.23}}}, "measured": ["The measured quadrupole coupling of its Al atoms is 6.4 MHz, for ²⁷Al at the tetrahedral site, the larger of two, by nuclear magnetic resonance, on a mixture with corundum (quoted by Ferreira et al., arXiv:1110.0231, 2011)."], "ground_state": {"method": "r²SCAN", "program": "dft", "energy_above_hull_meV_per_atom": 20, "magnetic_order": "none"}, "notes_on_the_results": {"notes": ["By Löwdin's projections, Al1's p orbital along the axis of Vzz holds 0.37 electrons, and the two across it 0.39 each on average; Al2's p orbital along the axis of Vzz holds 0.40 electrons, and the two across it 0.41 each on average. These counts move charge from anions to cations, so they compare only between sites with like neighbours, and to about 0.03 electron. So small an imbalance says little about the gradient.", "The remaining notes are on the crystal's structure and ground state.", "The crystal lies 20 meV per atom above another structure of this formula, a measured one (COD 2300448) in space group R-3c."]}, "run_times": {"this_property": ["r²SCAN single point with electric field gradients (10 atoms, 450 k-points): 4 s on 4 vCPUs (AMD EPYC).", "r²SCAN single point (10 atoms, 450 k-points): 5 s on 4 vCPUs (AMD EPYC).", "Together these used 36 vCPU-seconds."]}}